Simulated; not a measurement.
{"formula": "Ba2Zn2ClF7", "space_group": "P2_1/m", "property": "elastic stiffness", "method": {"name": "r²SCAN, from the stresses under strains of about 1% with the atoms relaxed, at 0 K", "program": "dft", "known_error": "In our tests of r²SCAN on semiconductors and insulators without moments, the bulk modulus was typically 6% from the measured one (167 crystals), and the shear modulus 4%, mostly too high (57)."}, "notes": ["The constants are the independent ones, in Voigt's notation, with x along a and y in the plane of a and b.", "The first three moduli are a polycrystal's, as Hill's means of Reuss's and Voigt's bounds, and they give the sound speeds and the Debye temperature. The hydrostatic bulk modulus is a single crystal's, in the limit of zero pressure. The minimum conductivity is Cahill's estimate of what vibrations alone would carry in the same solid fully disordered, at high temperature, and isn't the crystal's.", "An elastically stable crystal can still have unstable vibrations.", "The remaining notes are on the crystal's structure and ground state.", "The gap of a halide in r²SCAN is typically 25 to 35% too narrow, by our tests."], "values": {"bulk_modulus_GPa": 65.3, "shear_modulus_GPa": 28.6, "young_modulus_GPa": 74.9, "poisson_ratio": 0.31, "elastically_stable": true, "elastic_constants_GPa": {"C11": 91.0, "C12": 43.8, "C13": 39.6, "C22": 123, "C23": 53.2, "C33": 109, "C44": 38.8, "C55": 24.1, "C66": 23.5, "C15": 5.5, "C25": -1.7, "C35": -9.3, "C46": -3.6}, "density_g_per_cm3": 5.02, "hydrostatic_bulk_modulus_GPa": 64.4, "bulk_modulus_bounds_GPa": [64.4, 66.3], "shear_modulus_bounds_GPa": [27.5, 29.7], "universal_anisotropy_index": 0.44, "bulk_over_shear_modulus": 2.28, "young_moduli_along_x_y_z_GPa": [67.6, 89.0, 76.4], "linear_compressibilities_along_x_y_z_per_TPa": [7.15, 3.48, 4.9], "longitudinal_sound_speed_km_per_s": 4.54, "transverse_sound_speed_km_per_s": 2.39, "mean_sound_speed_km_per_s": 2.67, "debye_temperature_K": 317, "minimum_lattice_thermal_conductivity_W_per_m_K": 0.82}, "structure": {"cell": {"a": 7.668, "b": 5.797, "c": 8.923, "beta": 106.9}, "sites": [["Ba", "2e", 0.1662, 0.25, 0.4107], ["Ba", "2e", 0.2017, 0.25, 0.9267], ["Zn", "2e", 0.6724, 0.25, 0.2662], ["Zn", "2e", 0.6851, 0.25, 0.8281], ["Cl", "2e", 0.62, 0.25, 0.5311], ["F", "2e", 0.7544, 0.25, 0.0678], ["F", "4f", 0.1271, 0.5075, 0.1587], ["F", "4f", 0.1396, 0.5014, 0.6549], ["F", "4f", 0.493, 0.0024, 0.1702]], "relaxed_in": "r²SCAN", "starting_structure": "a measured one from the Crystallography Open Database"}, "ground_state": {"method": "r²SCAN", "program": "dft", "energy_above_hull_meV_per_atom": 0, "magnetic_order": "none"}, "run_times": {"this_property": ["r²SCAN relaxation in a fixed cell for the elastic constants, 7 runs (24 atoms, 54 k-points): from 36 s (4 steps) to 3.5 min (5 steps) on 4 vCPUs, summing to 11 min.", "r²SCAN relaxation in a fixed cell for the elastic constants (24 atoms, 54 k-points, 5 steps): 33 s on 16 vCPUs (Intel Xeon).", "r²SCAN relaxation in a fixed cell for the elastic constants (24 atoms, 54 k-points, 3 steps): 3 s on one H100 GPU.", "Together these used 54 vCPU-minutes and 3 s of an H100."]}}